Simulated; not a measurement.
{"formula": "Rb3CeSc2Te6", "space_group": "C2/m", "property": "orbital make-up of the electronic states", "method": {"name": "r²SCAN+rVV10, with Löwdin's projections of the states", "program": "our DFT code", "known_error": "In our tests on 61 crystals, our DFT code and VASP agreed within 0.05 eV on a centre and 1 point on a share nine times in ten, but another choice of orbitals often changes a share by 10 to 60% of itself, and typically moves a centre by 0.1 eV, or by 0.3 for an early metal's d and 0.7 for a metal's p."}, "notes": ["Our DFT code projects the states on free atoms' orbitals, made orthogonal by Löwdin's method, and our own script averages over energy, so counts and shares are approximate.", "A shell's centre is the mean energy of the middle 80% of its filled states, over all its element's atoms, and its marks are the means around their 10% and 90% points. Its count includes its share of the bonds, so a formally empty shell has one too.", "Energies are from the valence-band top, and states are counted down to −12 eV, or −17 for Rb 4p, Ce 5d, Sc 3d, Te 5s and Te 5p. A shell may have gaps between its marks, so its centre is a mean and needn't be a level. Weight in a distant band can pull a mark far out, and the centre too.", "The shares of the highest filled and the lowest empty state are means over any states that are degenerate with them. Those within 0.3 eV can differ, since a flatter band nearby can outweigh that state.", "The rest of the states lies in shells that aren't named, such as most elements' outer s, or in no orbital, as between the atoms. Most metals' empty p shells aren't projected on, so their neighbours' counts and shares take in part of that weight.", "The d shells of Ce and Sc are wide enough to take in part of the neighbours' states, so their weight in the filled states can be too high.", "These states are calculated without spin–orbit coupling, which would split Ce 4f, Rb 4p and Te 5p.", "The remaining notes are on the crystal's structure and ground state.", "r²SCAN leaves the 4f electron of trivalent Ce at the Fermi level, which can make an insulator a metal. A partly filled 4f shell has several states in r²SCAN, and a calculation can end in one that is up to 0.1 eV per atom above the lowest.", "The ground state leaves out spin–orbit coupling, which may narrow its gap.", "Beside the open 4f shell of trivalent Ce, Eu or Yb, the gap in r²SCAN+rVV10 usually opens at the 4f levels, and was 4 to 8 times too narrow in our tests on five oxides.", "r²SCAN+rVV10 can choose the wrong magnetic order, or give one to a crystal that really has none."], "caution": "The crystal's structure or ground state is in some doubt; see the notes after the results.", "structure": {"cell": {"a": 7.672, "b": 13.287, "c": 8.787, "beta": 106.99}, "sites": [["Rb", "2a", 0, 0, 0], ["Rb", "4g", 0, 0.3401, 0], ["Ce", "2d", 0, 0.5, 0.5], ["Sc", "4h", 0, 0.1675, 0.5], ["Te", "4i", 0.2111, 0, 0.6944], ["Te", "8j", 0.2429, 0.3232, 0.6974]], "relaxed_in": "r²SCAN+rVV10", "starting_structure": "a calculated one from the Alexandria database"}, "values": {"filled_shells": {"Rb 4p": {"electrons_per_atom": 6.0, "centre_eV": -11.94, "lower_mark_eV": -12.2, "upper_mark_eV": -11.5}, "Ce 5d": {"electrons_per_atom": 1.8, "centre_eV": null, "lower_mark_eV": null, "upper_mark_eV": -1.7}, "Ce 4f": {"electrons_per_atom": 1.2, "centre_eV": -0.14, "lower_mark_eV": -1.5, "upper_mark_eV": 0.0}, "Sc 3d": {"electrons_per_atom": 1.6, "centre_eV": -2.41, "lower_mark_eV": null, "upper_mark_eV": -1.7}, "Te 5s": {"electrons_per_atom": 1.8, "centre_eV": -10.71, "lower_mark_eV": -11.5, "upper_mark_eV": -10.3}, "Te 5p": {"electrons_per_atom": 4.8, "centre_eV": -2.33, "lower_mark_eV": -3.5, "upper_mark_eV": -1.3}}, "shares_within_0.3_eV_of_the_valence_band_top_percent": {"Ce 4f": 99}, "shares_within_0.3_eV_of_the_conduction_band_bottom_percent": {"Ce 4f": 44, "Sc 3d": 38, "Ce 5d": 8, "Te 5p": 3, "the rest": 7}, "shares_of_the_highest_filled_state_percent": {"Ce 4f": 100}, "shares_of_the_lowest_empty_state_percent": {"Sc 3d": 57, "Ce 5d": 22, "Te 5p": 4, "the rest": 16}, "other_spins_edge_below_the_valence_band_top_eV": 0.61, "other_spins_edge_above_the_conduction_band_bottom_eV": 0.04, "top_and_bottom_have_opposite_spins": false}, "ground_state": {"method": "r²SCAN+rVV10", "program": "our DFT code", "energy_above_hull_meV_per_atom": 14, "magnetic_order": "ferromagnetic", "kind_of_order_is_decided_in_this_method": false}, "notes_on_the_results": {"notes": ["Part of Ce 5d lies far down, among the s bands, which pull its lower mark down to −9.8 eV, and can pull its centre too, which comes out at −3.18 eV, so neither is given as a value.", "Part of Sc 3d lies far down, among the s bands, which pull its lower mark down to −6.5 eV, so that isn't given as a value.", "The highest energy at which Rb 4p holds most of the states is −11.77 eV, and the next band begins 0.20 eV above that.", "The remaining notes are on the crystal's structure and ground state.", "The magnetic order is undecided, since the lowest states are too close to rank with confidence. The spins lie 7.7 Å or more apart and hardly couple, so they would be paramagnetic at all but the lowest temperatures."]}, "run_times": {"this_property": ["Our DFT code, r²SCAN+rVV10 single point with density of states (12 atoms, 100 k-points, 567-point k-mesh for the density of states, spin-polarised): 2.7 min on 16 vCPUs (Intel Xeon)."]}}